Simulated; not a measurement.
{"material": "amorphous Hf₀.₅Si₀.₅O₁.₂₂N₀.₅₂ on GaN", "family": "amorphous insulators on GaN and silicon carbide", "design": {"channel": "GaN", "host": "Hf", "guest": "Si", "share": 0.5, "nitrogen": 0.3}, "what": "one periodic stack of amorphous Hf₀.₅Si₀.₅O₁.₂₂N₀.₅₂ and GaN(0001), with two interfaces", "formula": "Ga120Hf21H18N144O57Si21", "method": "Quenched from the melt with the learned potential PET-MAD, and partly relaxed in r²SCAN with the channel's inner planes held. The barriers use this stack's line-up, HSE06 edges for the channel, and dielectric-dependent PBE0 edges for the vibrating glass. The channel is two mirrored halves, whose backs are capped with hydrogen and face each other across a gap.", "check_against_measurements": {"summary": "Barriers for holes were compared with 18 photoemission values from three groups, mostly of simple oxides on GaN. A change of insulator within one group's values was 0.63 eV off, against 1.03 eV for predicting no change, but among the metal oxides alone it was hardly better than predicting no change. Barriers for electrons failed the same check (1.6 eV off, no better than no change), and oxynitrides, the interface's own dipole and the other properties are unchecked.", "properties": {"barrier for holes": {"bar": "missed, with an error in a change of 0.63 eV, where 0.5 was allowed and predicting no change gives 1.03", "least_change_taken_as_resolved": "0.65 eV"}}, "failed": {"barrier for electrons": "an error in a change of 1.63 eV, against a bar of 0.50 and 1.60 for predicting no change"}}, "known_limit": "Against 12 measured cases on GaN and SiC, ten of this method's conduction edges were within about 0.8 eV, as often high as low. MgO's was about 3 eV too low, and that of an oxide of Al and Ti 1.5 eV too high. So a change in the barrier for electrons between insulators was no better than predicting none.", "caveats": ["By our own rule, a cell is partly crystallised if its cations' strongest Bragg peak is over half a perfect crystal's. Glassy ones have 0.15 to 0.4 of it, and some lie between.", "The hybrid's gaps of these glasses can miss those of real films by about 2 eV either way. Silica's is 9.9 eV against a measured 8.9 (Afanas'ev and Stesmans, 2000), and MgO's barriers on GaN are 2.3 eV for holes and 0.1 for electrons, against a measured 1.2 and 2.8 (Supardan and colleagues, 2019)."], "against_photoemission": "This very pair wasn't compared. In the check's HfO₂ on GaN, the barrier for holes is 0.31 eV above the median of 2 series of measurements (whose values span 1.3 eV). In the check's SiO₂ on GaN, the barrier for holes is within 0.1 eV of the median of 2 series of measurements (whose values span 1.2 eV). Nitrogen moves the valence edge, and this design may miss by another amount.", "quench_ps": 13.8, "partly_crystallised": false, "strongest_bragg_peak_of_the_cations": 0.171, "barriers_ev": {"electrons": 2.209, "holes": 0.12}, "r2scan_gap_at_one_k_point_ev": 0.865, "largest_force_left_ev_angstrom": 0.087, "structure_from_learned_potential": {"lattice_angstrom": [[9.567, 5.524, 0.0], [-9.567, 5.524, 0.0], [0.0, 0.0, 46.357]], "sites_fractional": [["Ga", 0.0026, 0.503, 0.606], ["Ga", 0.1706, 0.836, 0.6047], ["Ga", 0.0103, 0.0063, 0.6039], ["Ga", 0.1706, 0.3335, 0.6041], ["Ga", 0.3377, 0.6691, 0.6034], ["Ga", 0.3366, 0.1657, 0.6074], ["Ga", 0.4997, 0.498, 0.6035], ["Ga", 0.6717, 0.838, 0.5968], ["Ga", 0.5048, 0.0067, 0.6049], ["Ga", 0.6702, 0.3356, 0.6067], ["Ga", 0.8398, 0.6692, 0.6061], ["Ga", 0.834, 0.1688, 0.6052], ["N", 0.1698, 0.6679, 0.5914], ["N", 0.336, 0.0017, 0.5915], ["N", 0.1749, 0.1712, 0.5901], ["N", 0.3342, 0.5014, 0.59], ["N", 0.5042, 0.8382, 0.5904], ["N", 0.5045, 0.3338, 0.5917], ["N", 0.6704, 0.6682, 0.5922], ["N", 0.8391, 0.0051, 0.591], ["N", 0.6727, 0.1724, 0.5908], ["N", 0.8365, 0.5024, 0.592], ["N", 0.0025, 0.8346, 0.5909], ["N", 0.0026, 0.3353, 0.5928], ["Ga", 0.1663, 0.6666, 0.5491], ["Ga", 0.3333, 0.0009, 0.5494], ["Ga", 0.1688, 0.1677, 0.5488], ["Ga", 0.3328, 0.4996, 0.5484], ["Ga", 0.4987, 0.8343, 0.5479], ["Ga", 0.5004, 0.332, 0.5496], ["Ga", 0.6674, 0.6647, 0.5484], ["Ga", 0.8364, 0.0031, 0.548], ["Ga", 0.6676, 0.1681, 0.5491], ["Ga", 0.8334, 0.4996, 0.5497], ["Ga", 0.0003, 0.8331, 0.5491], ["Ga", 0.0007, 0.3341, 0.5496], ["N", 0.0, 0.5, 0.5354], ["N", 0.1667, 0.8333, 0.5354], ["N", 0.0, 0.0, 0.5354], ["N", 0.1667, 0.3333, 0.5354], ["N", 0.3333, 0.6667, 0.5354], ["N", 0.3333, 0.1667, 0.5354], ["N", 0.5, 0.5, 0.5354], ["N", 0.6667, 0.8333, 0.5354], ["N", 0.5, 0.0, 0.5354], ["N", 0.6667, 0.3333, 0.5354], ["N", 0.8333, 0.6667, 0.5354], ["N", 0.8333, 0.1667, 0.5354], ["Ga", 0.0, 0.5, 0.4932], ["Ga", 0.1667, 0.8333, 0.4932], ["Ga", 0.0, 0.0, 0.4932], ["Ga", 0.1667, 0.3333, 0.4932], ["Ga", 0.3333, 0.6667, 0.4932], ["Ga", 0.3333, 0.1667, 0.4932], ["Ga", 0.5, 0.5, 0.4932], ["Ga", 0.6667, 0.8333, 0.4932], ["Ga", 0.5, 0.0, 0.4932], ["Ga", 0.6667, 0.3333, 0.4932], ["Ga", 0.8333, 0.6667, 0.4932], ["Ga", 0.8333, 0.1667, 0.4932], ["N", 0.1667, 0.6667, 0.4794], ["N", 0.3333, 1.0, 0.4794], ["N", 0.1667, 0.1667, 0.4794], ["N", 0.3333, 0.5, 0.4794], ["N", 0.5, 0.8333, 0.4794], ["N", 0.5, 0.3333, 0.4794], ["N", 0.6667, 0.6667, 0.4794], ["N", 0.8333, 1.0, 0.4794], ["N", 0.6667, 0.1667, 0.4794], ["N", 0.8333, 0.5, 0.4794], ["N", 0.0, 0.8333, 0.4794], ["N", 1.0, 0.3333, 0.4794], ["Ga", 0.1667, 0.6667, 0.4372], ["Ga", 0.3333, 1.0, 0.4372], ["Ga", 0.1667, 0.1667, 0.4372], ["Ga", 0.3333, 0.5, 0.4372], ["Ga", 0.5, 0.8333, 0.4372], ["Ga", 0.5, 0.3333, 0.4372], ["Ga", 0.6667, 0.6667, 0.4372], ["Ga", 0.8333, 1.0, 0.4372], ["Ga", 0.6667, 0.1667, 0.4372], ["Ga", 0.8333, 0.5, 0.4372], ["Ga", 0.0, 0.8333, 0.4372], ["Ga", 1.0, 0.3333, 0.4372], ["N", 0.0, 0.5, 0.4234], ["N", 0.1667, 0.8333, 0.4234], ["N", 0.0, 0.0, 0.4234], ["N", 0.1667, 0.3333, 0.4234], ["N", 0.3333, 0.6667, 0.4234], ["N", 0.3333, 0.1667, 0.4234], ["N", 0.5, 0.5, 0.4234], ["N", 0.6667, 0.8333, 0.4234], ["N", 0.5, 0.0, 0.4234], ["N", 0.6667, 0.3333, 0.4234], ["N", 0.8333, 0.6667, 0.4234], ["N", 0.8333, 0.1667, 0.4234], ["Ga", 0.0, 0.5, 0.3812], ["Ga", 0.1667, 0.8333, 0.3812], ["Ga", 0.0, 0.0, 0.3812], ["Ga", 0.1667, 0.3333, 0.3812], ["Ga", 0.3333, 0.6667, 0.3812], ["Ga", 0.3333, 0.1667, 0.3812], ["Ga", 0.5, 0.5, 0.3812], ["Ga", 0.6667, 0.8333, 0.3812], ["Ga", 0.5, 0.0, 0.3812], ["Ga", 0.6667, 0.3333, 0.3812], ["Ga", 0.8333, 0.6667, 0.3812], ["Ga", 0.8333, 0.1667, 0.3812], ["N", 0.1667, 0.6667, 0.3673], ["N", 0.3333, 1.0, 0.3673], ["N", 0.1667, 0.1667, 0.3673], ["N", 0.3333, 0.5, 0.3673], ["N", 0.5, 0.8333, 0.3673], ["N", 0.5, 0.3333, 0.3673], ["N", 0.6667, 0.6667, 0.3673], ["N", 0.8333, 1.0, 0.3673], ["N", 0.6667, 0.1667, 0.3673], ["N", 0.8333, 0.5, 0.3673], ["N", 0.0, 0.8333, 0.3673], ["N", 1.0, 0.3333, 0.3673], ["H", 0.3333, 1.0, 0.3453], ["H", 0.1667, 0.1667, 0.3453], ["H", 0.3333, 0.5, 0.3453], ["H", 0.5, 0.8333, 0.3453], ["H", 0.6667, 0.6667, 0.3453], ["H", 0.6667, 0.1667, 0.3453], ["H", 0.8333, 0.5, 0.3453], ["H", 0.0, 0.8333, 0.3453], ["H", 1.0, 0.3333, 0.3453], ["Ga", 0.9925, 0.4973, 0.0027], ["Ga", 0.1643, 0.8267, 0.9979], ["Ga", 0.9976, 0.9982, 0.0], ["Ga", 0.1557, 0.3302, 0.9985], ["Ga", 0.3388, 0.6703, 0.0], ["Ga", 0.3299, 0.1667, 0.9996], ["Ga", 0.4983, 0.5022, 0.0004], ["Ga", 0.6677, 0.8357, 0.9994], ["Ga", 0.5007, 0.0069, 0.9994], ["Ga", 0.6633, 0.3374, 0.9997], ["Ga", 0.8327, 0.668, 0.0028], ["Ga", 0.8238, 0.1665, 0.9997], ["N", 0.1678, 0.6642, 0.0135], ["N", 0.3285, 0.9979, 0.0125], ["N", 0.1632, 0.1675, 0.0127], ["N", 0.3268, 0.4958, 0.0128], ["N", 0.5027, 0.841, 0.0135], ["N", 0.4947, 0.3343, 0.0135], ["N", 0.6637, 0.6671, 0.0145], ["N", 0.8326, 0.0015, 0.0134], ["N", 0.6618, 0.1707, 0.0149], ["N", 0.828, 0.4998, 0.0157], ["N", 0.0031, 0.8351, 0.0138], ["N", 0.9933, 0.3304, 0.0142], ["Ga", 0.1675, 0.6671, 0.0558], ["Ga", 0.3328, 0.9995, 0.0553], ["Ga", 0.1664, 0.1671, 0.0555], ["Ga", 0.332, 0.499, 0.0555], ["Ga", 0.501, 0.8351, 0.0557], ["Ga", 0.4997, 0.3335, 0.0558], ["Ga", 0.666, 0.6668, 0.0564], ["Ga", 0.8331, 0.0001, 0.0557], ["Ga", 0.6661, 0.1671, 0.0562], ["Ga", 0.8321, 0.4993, 0.0569], ["Ga", 0.0014, 0.8342, 0.056], ["Ga", 0.9992, 0.3324, 0.0561], ["N", 0.0, 0.5, 0.0698], ["N", 0.1667, 0.8333, 0.0698], ["N", 0.0, 0.0, 0.0698], ["N", 0.1667, 0.3333, 0.0698], ["N", 0.3333, 0.6667, 0.0698], ["N", 0.3333, 0.1667, 0.0698], ["N", 0.5, 0.5, 0.0698], ["N", 0.6667, 0.8333, 0.0698], ["N", 0.5, 0.0, 0.0698], ["N", 0.6667, 0.3333, 0.0698], ["N", 0.8333, 0.6667, 0.0698], ["N", 0.8333, 0.1667, 0.0698], ["Ga", 0.0, 0.5, 0.1121], ["Ga", 0.1667, 0.8333, 0.1121], ["Ga", 0.0, 0.0, 0.1121], ["Ga", 0.1667, 0.3333, 0.1121], ["Ga", 0.3333, 0.6667, 0.1121], ["Ga", 0.3333, 0.1667, 0.1121], ["Ga", 0.5, 0.5, 0.1121], ["Ga", 0.6667, 0.8333, 0.1121], ["Ga", 0.5, 0.0, 0.1121], ["Ga", 0.6667, 0.3333, 0.1121], ["Ga", 0.8333, 0.6667, 0.1121], ["Ga", 0.8333, 0.1667, 0.1121], ["N", 0.1667, 0.6667, 0.1259], ["N", 0.3333, 1.0, 0.1259], ["N", 0.1667, 0.1667, 0.1259], ["N", 0.3333, 0.5, 0.1259], ["N", 0.5, 0.8333, 0.1259], ["N", 0.5, 0.3333, 0.1259], ["N", 0.6667, 0.6667, 0.1259], ["N", 0.8333, 1.0, 0.1259], ["N", 0.6667, 0.1667, 0.1259], ["N", 0.8333, 0.5, 0.1259], ["N", 0.0, 0.8333, 0.1259], ["N", 1.0, 0.3333, 0.1259], ["Ga", 0.1667, 0.6667, 0.1681], ["Ga", 0.3333, 1.0, 0.1681], ["Ga", 0.1667, 0.1667, 0.1681], ["Ga", 0.3333, 0.5, 0.1681], ["Ga", 0.5, 0.8333, 0.1681], ["Ga", 0.5, 0.3333, 0.1681], ["Ga", 0.6667, 0.6667, 0.1681], ["Ga", 0.8333, 1.0, 0.1681], ["Ga", 0.6667, 0.1667, 0.1681], ["Ga", 0.8333, 0.5, 0.1681], ["Ga", 0.0, 0.8333, 0.1681], ["Ga", 1.0, 0.3333, 0.1681], ["N", 0.0, 0.5, 0.1819], ["N", 0.1667, 0.8333, 0.1819], ["N", 0.0, 0.0, 0.1819], ["N", 0.1667, 0.3333, 0.1819], ["N", 0.3333, 0.6667, 0.1819], ["N", 0.3333, 0.1667, 0.1819], ["N", 0.5, 0.5, 0.1819], ["N", 0.6667, 0.8333, 0.1819], ["N", 0.5, 0.0, 0.1819], ["N", 0.6667, 0.3333, 0.1819], ["N", 0.8333, 0.6667, 0.1819], ["N", 0.8333, 0.1667, 0.1819], ["Ga", 0.0, 0.5, 0.2241], ["Ga", 0.1667, 0.8333, 0.2241], ["Ga", 0.0, 0.0, 0.2241], ["Ga", 0.1667, 0.3333, 0.2241], ["Ga", 0.3333, 0.6667, 0.2241], ["Ga", 0.3333, 0.1667, 0.2241], ["Ga", 0.5, 0.5, 0.2241], ["Ga", 0.6667, 0.8333, 0.2241], ["Ga", 0.5, 0.0, 0.2241], ["Ga", 0.6667, 0.3333, 0.2241], ["Ga", 0.8333, 0.6667, 0.2241], ["Ga", 0.8333, 0.1667, 0.2241], ["N", 0.1667, 0.6667, 0.2379], ["N", 0.3333, 1.0, 0.2379], ["N", 0.1667, 0.1667, 0.2379], ["N", 0.3333, 0.5, 0.2379], ["N", 0.5, 0.8333, 0.2379], ["N", 0.5, 0.3333, 0.2379], ["N", 0.6667, 0.6667, 0.2379], ["N", 0.8333, 1.0, 0.2379], ["N", 0.6667, 0.1667, 0.2379], ["N", 0.8333, 0.5, 0.2379], ["N", 0.0, 0.8333, 0.2379], ["N", 1.0, 0.3333, 0.2379], ["H", 0.3333, 1.0, 0.2599], ["H", 0.1667, 0.1667, 0.2599], ["H", 0.3333, 0.5, 0.2599], ["H", 0.5, 0.8333, 0.2599], ["H", 0.6667, 0.6667, 0.2599], ["H", 0.6667, 0.1667, 0.2599], ["H", 0.8333, 0.5, 0.2599], ["H", 0.0, 0.8333, 0.2599], ["H", 1.0, 0.3333, 0.2599], ["O", 0.8391, 0.1615, 0.6467], ["O", 0.9547, 0.6705, 0.8603], ["O", 0.4954, 0.1064, 0.7001], ["Hf", 0.19, 0.6589, 0.6674], ["N", 0.9807, 0.6277, 0.9162], ["N", 0.5113, 0.6802, 0.9104], ["Si", 0.475, 0.6399, 0.6559], ["Hf", 0.7773, 0.5194, 0.9346], ["N", 0.0588, 0.4629, 0.7473], ["Si", 0.6981, 0.8652, 0.6977], ["Si", 0.1518, 0.8187, 0.7141], ["N", 0.1644, 0.8035, 0.9559], ["Hf", 0.9118, 0.1087, 0.9358], ["Hf", 0.2176, 0.2205, 0.7793], ["N", 0.1452, 0.8959, 0.9005], ["O", 0.4989, 0.9787, 0.749], ["O", 0.3029, 0.9167, 0.7847], ["Hf", 0.9722, 0.8365, 0.9315], ["Si", 0.6903, 0.6158, 0.7302], ["Si", 0.9203, 0.7904, 0.8436], ["N", 0.3453, 0.1927, 0.6476], ["O", 0.7438, 0.5675, 0.7022], ["O", 0.7159, 0.4689, 0.8069], ["Hf", 0.6248, 0.6279, 0.8851], ["O", 0.2093, 0.4644, 0.8422], ["Hf", 0.2329, 0.0628, 0.8683], ["O", 0.2788, 0.3815, 0.9169], ["N", 0.3501, 0.3977, 0.8019], ["O", 0.6157, 0.7474, 0.6709], ["Si", 0.6644, 0.1909, 0.9469], ["O", 0.6993, 0.3442, 0.6465], ["Si", 0.0766, 0.7278, 0.8876], ["O", 0.6646, 0.8053, 0.9601], ["Hf", 0.7137, 0.292, 0.8127], ["O", 0.0483, 0.2671, 0.7041], ["O", 0.6213, 0.6536, 0.7944], ["O", 0.495, 0.868, 0.8587], ["O", 0.043, 0.686, 0.6922], ["O", 0.2559, 0.4029, 0.7409], ["O", 0.0155, 0.5205, 0.6468], ["O", 0.6877, 0.2179, 0.912], ["O", 0.8601, 0.9562, 0.6872], ["O", 0.3261, 0.1659, 0.959], ["O", 0.9718, 0.5083, 0.9635], ["O", 0.1361, 0.745, 0.8142], ["Si", 0.5193, 0.6785, 0.9473], ["Si", 0.3747, 0.3695, 0.7267], ["Hf", 0.012, 0.8571, 0.6648], ["N", 0.5189, 0.5097, 0.7386], ["O", 0.7891, 0.6996, 0.9138], ["N", 0.7851, 0.1511, 0.9599], ["Si", 0.2079, 0.9289, 0.8155], ["O", 0.5419, 0.1801, 0.7881], ["Hf", 0.3307, 0.1328, 0.6905], ["O", 0.1625, 0.8241, 0.6449], ["N", 0.1472, 0.9566, 0.6997], ["O", 0.1022, 0.3003, 0.9586], ["O", 0.5983, 0.4509, 0.9075], ["O", 0.3256, 0.2165, 0.7413], ["O", 0.8748, 0.7343, 0.8109], ["O", 0.6975, 0.7682, 0.724], ["Hf", 0.8111, 0.2063, 0.8802], ["Si", 0.1302, 0.4162, 0.7214], ["O", 0.5077, 0.0568, 0.9589], ["O", 0.8081, 0.3304, 0.6936], ["Si", 0.8479, 0.963, 0.8786], ["O", 0.1095, 0.7664, 0.7458], ["N", 0.6203, 0.964, 0.6986], ["O", 0.3899, 0.685, 0.9619], ["O", 0.3137, 0.8379, 0.7054], ["Hf", 0.4177, 0.3322, 0.9305], ["O", 0.3541, 0.6826, 0.7707], ["Si", 0.0886, 0.6275, 0.9428], ["O", 0.177, 0.5533, 0.9296], ["Si", 0.1381, 0.3868, 0.927], ["N", 0.3629, 0.6854, 0.6445], ["N", 0.6597, 0.3377, 0.9587], ["O", 0.5023, 0.5205, 0.9587], ["Si", 0.7457, 0.6169, 0.7928], ["N", 0.0469, 0.2455, 0.7898], ["O", 0.9864, 0.9901, 0.9592], ["Hf", 0.0353, 0.2554, 0.8348], ["N", 0.9104, 0.3563, 0.8457], ["O", 0.758, 0.0074, 0.9018], ["O", 0.471, 0.5097, 0.8559], ["O", 0.9678, 0.9892, 0.9037], ["N", 0.1884, 0.6773, 0.8754], ["Si", 0.4717, 0.0151, 0.7815], ["N", 0.3433, 0.3274, 0.6922], ["Hf", 0.6728, 0.157, 0.6716], ["Si", 0.4824, 0.9608, 0.7148], ["O", 0.2254, 0.2469, 0.8499], ["O", 0.1805, 0.3185, 0.6454], ["O", 0.8482, 0.6745, 0.9632], ["O", 0.4116, 0.9132, 0.9121], ["O", 0.0674, 0.5042, 0.7991], ["O", 0.361, 0.1614, 0.9047], ["O", 0.8304, 0.288, 0.7822], ["Hf", 0.4426, 0.5671, 0.7752], ["N", 0.8881, 0.0921, 0.8547], ["O", 0.5331, 0.9615, 0.8074], ["O", 0.7848, 0.628, 0.7583], ["O", 0.2056, 0.5369, 0.6965], ["N", 0.4686, 0.4952, 0.6443], ["N", 0.7918, 0.8028, 0.8622], ["Hf", 0.3887, 0.7557, 0.8916], ["N", 0.0274, 0.0179, 0.6436], ["O", 0.8568, 0.6723, 0.6462], ["N", 0.3473, 0.0075, 0.841], ["O", 0.1941, 0.0527, 0.7961], ["N", 0.9913, 0.2801, 0.9077], ["N", 0.0816, 0.9292, 0.8414], ["Hf", 0.1784, 0.6815, 0.7743], ["Si", 0.3297, 0.4132, 0.8385], ["Hf", 0.9879, 0.1482, 0.669], ["O", 0.5359, 0.0406, 0.6426], ["Hf", 0.0737, 0.5617, 0.8413], ["O", 0.6338, 0.1489, 0.8484], ["Si", 0.9983, 0.3624, 0.7772], ["Hf", 0.318, 0.9909, 0.9336], ["Si", 0.3355, 0.3378, 0.6565], ["Si", 0.4972, 0.9934, 0.8403], ["Hf", 0.8358, 0.4983, 0.675]]}, "structure_after_r2scan": {"lattice_angstrom": [[9.567, 5.524, 0.0], [-9.567, 5.524, 0.0], [0.0, 0.0, 46.357]], "sites_fractional": [["Ga", 0.003, 0.5019, 0.6069], ["Ga", 0.1712, 0.8341, 0.605], ["Ga", 0.0102, 0.0051, 0.6046], ["Ga", 0.1706, 0.3322, 0.6045], ["Ga", 0.3376, 0.6675, 0.6041], ["Ga", 0.3363, 0.1636, 0.6088], ["Ga", 0.4995, 0.4964, 0.6039], ["Ga", 0.6712, 0.8368, 0.5979], ["Ga", 0.5046, 0.0054, 0.6053], ["Ga", 0.6702, 0.3346, 0.6072], ["Ga", 0.8396, 0.6675, 0.6066], ["Ga", 0.8336, 0.1677, 0.606], ["N", 0.1697, 0.6661, 0.5916], ["N", 0.336, 0.0009, 0.5918], ["N", 0.1751, 0.1701, 0.5904], ["N", 0.3342, 0.5003, 0.5901], ["N", 0.5039, 0.837, 0.5906], ["N", 0.5041, 0.3322, 0.5921], ["N", 0.6704, 0.6671, 0.5923], ["N", 0.8386, 0.0041, 0.5913], ["N", 0.6731, 0.1718, 0.5911], ["N", 0.8372, 0.5012, 0.5923], ["N", 0.0028, 0.8332, 0.5912], ["N", 0.0024, 0.334, 0.593], ["Ga", 0.1663, 0.6664, 0.5495], ["Ga", 0.3333, 0.0011, 0.5498], ["Ga", 0.1691, 0.1676, 0.5492], ["Ga", 0.3327, 0.4995, 0.5487], ["Ga", 0.4987, 0.8342, 0.5483], ["Ga", 0.5001, 0.3315, 0.55], ["Ga", 0.6674, 0.6648, 0.5487], ["Ga", 0.8362, 0.0029, 0.5485], ["Ga", 0.6678, 0.1682, 0.5495], ["Ga", 0.8336, 0.4995, 0.55], ["Ga", 0.0004, 0.8331, 0.5494], ["Ga", 0.0006, 0.334, 0.55], ["N", 0.0, 0.5, 0.5354], ["N", 0.1667, 0.8333, 0.5354], ["N", 0.0, 0.0, 0.5354], ["N", 0.1667, 0.3333, 0.5354], ["N", 0.3333, 0.6667, 0.5354], ["N", 0.3333, 0.1667, 0.5354], ["N", 0.5, 0.5, 0.5354], ["N", 0.6667, 0.8333, 0.5354], ["N", 0.5, 0.0, 0.5354], ["N", 0.6667, 0.3333, 0.5354], ["N", 0.8333, 0.6667, 0.5354], ["N", 0.8333, 0.1667, 0.5354], ["Ga", 0.0, 0.5, 0.4932], ["Ga", 0.1667, 0.8333, 0.4932], ["Ga", 0.0, 0.0, 0.4932], ["Ga", 0.1667, 0.3333, 0.4932], ["Ga", 0.3333, 0.6667, 0.4932], ["Ga", 0.3333, 0.1667, 0.4932], ["Ga", 0.5, 0.5, 0.4932], ["Ga", 0.6667, 0.8333, 0.4932], ["Ga", 0.5, 0.0, 0.4932], ["Ga", 0.6667, 0.3333, 0.4932], ["Ga", 0.8333, 0.6667, 0.4932], ["Ga", 0.8333, 0.1667, 0.4932], ["N", 0.1667, 0.6667, 0.4794], ["N", 0.3333, 1.0, 0.4794], ["N", 0.1667, 0.1667, 0.4794], ["N", 0.3333, 0.5, 0.4794], ["N", 0.5, 0.8333, 0.4794], ["N", 0.5, 0.3333, 0.4794], ["N", 0.6667, 0.6667, 0.4794], ["N", 0.8333, 1.0, 0.4794], ["N", 0.6667, 0.1667, 0.4794], ["N", 0.8333, 0.5, 0.4794], ["N", 0.0, 0.8333, 0.4794], ["N", 1.0, 0.3333, 0.4794], ["Ga", 0.1667, 0.6667, 0.4372], ["Ga", 0.3333, 1.0, 0.4372], ["Ga", 0.1667, 0.1667, 0.4372], ["Ga", 0.3333, 0.5, 0.4372], ["Ga", 0.5, 0.8333, 0.4372], ["Ga", 0.5, 0.3333, 0.4372], ["Ga", 0.6667, 0.6667, 0.4372], ["Ga", 0.8333, 1.0, 0.4372], ["Ga", 0.6667, 0.1667, 0.4372], ["Ga", 0.8333, 0.5, 0.4372], ["Ga", 0.0, 0.8333, 0.4372], ["Ga", 1.0, 0.3333, 0.4372], ["N", 0.0, 0.5, 0.4234], ["N", 0.1667, 0.8333, 0.4234], ["N", 0.0, 0.0, 0.4234], ["N", 0.1667, 0.3333, 0.4234], ["N", 0.3333, 0.6667, 0.4234], ["N", 0.3333, 0.1667, 0.4234], ["N", 0.5, 0.5, 0.4234], ["N", 0.6667, 0.8333, 0.4234], ["N", 0.5, 0.0, 0.4234], ["N", 0.6667, 0.3333, 0.4234], ["N", 0.8333, 0.6667, 0.4234], ["N", 0.8333, 0.1667, 0.4234], ["Ga", 0.0, 0.5, 0.3812], ["Ga", 0.1667, 0.8333, 0.3812], ["Ga", 0.0, 0.0, 0.3812], ["Ga", 0.1667, 0.3333, 0.3812], ["Ga", 0.3333, 0.6667, 0.3812], ["Ga", 0.3333, 0.1667, 0.3812], ["Ga", 0.5, 0.5, 0.3812], ["Ga", 0.6667, 0.8333, 0.3812], ["Ga", 0.5, 0.0, 0.3812], ["Ga", 0.6667, 0.3333, 0.3812], ["Ga", 0.8333, 0.6667, 0.3812], ["Ga", 0.8333, 0.1667, 0.3812], ["N", 0.1667, 0.6667, 0.3673], ["N", 0.3333, 1.0, 0.3673], ["N", 0.1667, 0.1667, 0.3673], ["N", 0.3333, 0.5, 0.3673], ["N", 0.5, 0.8333, 0.3673], ["N", 0.5, 0.3333, 0.3673], ["N", 0.6667, 0.6667, 0.3673], ["N", 0.8333, 1.0, 0.3673], ["N", 0.6667, 0.1667, 0.3673], ["N", 0.8333, 0.5, 0.3673], ["N", 0.0, 0.8333, 0.3673], ["N", 1.0, 0.3333, 0.3673], ["H", 0.3333, 1.0, 0.3453], ["H", 0.1667, 0.1667, 0.3453], ["H", 0.3333, 0.5, 0.3453], ["H", 0.5, 0.8333, 0.3453], ["H", 0.6667, 0.6667, 0.3453], ["H", 0.6667, 0.1667, 0.3453], ["H", 0.8333, 0.5, 0.3453], ["H", 0.0, 0.8333, 0.3453], ["H", 1.0, 0.3333, 0.3453], ["Ga", 0.9922, 0.4958, 0.0028], ["Ga", 0.1635, 0.8249, 0.998], ["Ga", 0.9968, 0.9965, 0.0], ["Ga", 0.1549, 0.3285, 0.9987], ["Ga", 0.3382, 0.6679, 0.0002], ["Ga", 0.3294, 0.1652, 0.9995], ["Ga", 0.4973, 0.4998, 0.0003], ["Ga", 0.6663, 0.8334, 0.9993], ["Ga", 0.4997, 0.0052, 0.9994], ["Ga", 0.6628, 0.3354, 0.9999], ["Ga", 0.8312, 0.6654, 0.0024], ["Ga", 0.8226, 0.164, 0.9998], ["N", 0.1677, 0.6628, 0.0136], ["N", 0.3278, 0.9966, 0.0126], ["N", 0.1626, 0.1658, 0.0128], ["N", 0.3264, 0.4937, 0.013], ["N", 0.5019, 0.8395, 0.0136], ["N", 0.4941, 0.3326, 0.0136], ["N", 0.6628, 0.6651, 0.0145], ["N", 0.8316, 0.9991, 0.0135], ["N", 0.6607, 0.1687, 0.0151], ["N", 0.8278, 0.4986, 0.0158], ["N", 0.0016, 0.8329, 0.0138], ["N", 0.9924, 0.3287, 0.0143], ["Ga", 0.1675, 0.6669, 0.0558], ["Ga", 0.3327, 0.9993, 0.0552], ["Ga", 0.1663, 0.1669, 0.0553], ["Ga", 0.3319, 0.4986, 0.0555], ["Ga", 0.501, 0.8352, 0.0556], ["Ga", 0.4995, 0.3333, 0.0557], ["Ga", 0.6659, 0.6666, 0.0562], ["Ga", 0.8329, 0.9998, 0.0555], ["Ga", 0.6659, 0.167, 0.0562], ["Ga", 0.8319, 0.4993, 0.0568], ["Ga", 0.0011, 0.8338, 0.0558], ["Ga", 0.9991, 0.3322, 0.056], ["N", 0.0, 0.5, 0.0698], ["N", 0.1667, 0.8333, 0.0698], ["N", 0.0, 0.0, 0.0698], ["N", 0.1667, 0.3333, 0.0698], ["N", 0.3333, 0.6667, 0.0698], ["N", 0.3333, 0.1667, 0.0698], ["N", 0.5, 0.5, 0.0698], ["N", 0.6667, 0.8333, 0.0698], ["N", 0.5, 0.0, 0.0698], ["N", 0.6667, 0.3333, 0.0698], ["N", 0.8333, 0.6667, 0.0698], ["N", 0.8333, 0.1667, 0.0698], ["Ga", 0.0, 0.5, 0.1121], ["Ga", 0.1667, 0.8333, 0.1121], ["Ga", 0.0, 0.0, 0.1121], ["Ga", 0.1667, 0.3333, 0.1121], ["Ga", 0.3333, 0.6667, 0.1121], ["Ga", 0.3333, 0.1667, 0.1121], ["Ga", 0.5, 0.5, 0.1121], ["Ga", 0.6667, 0.8333, 0.1121], ["Ga", 0.5, 0.0, 0.1121], ["Ga", 0.6667, 0.3333, 0.1121], ["Ga", 0.8333, 0.6667, 0.1121], ["Ga", 0.8333, 0.1667, 0.1121], ["N", 0.1667, 0.6667, 0.1259], ["N", 0.3333, 1.0, 0.1259], ["N", 0.1667, 0.1667, 0.1259], ["N", 0.3333, 0.5, 0.1259], ["N", 0.5, 0.8333, 0.1259], ["N", 0.5, 0.3333, 0.1259], ["N", 0.6667, 0.6667, 0.1259], ["N", 0.8333, 1.0, 0.1259], ["N", 0.6667, 0.1667, 0.1259], ["N", 0.8333, 0.5, 0.1259], ["N", 0.0, 0.8333, 0.1259], ["N", 1.0, 0.3333, 0.1259], ["Ga", 0.1667, 0.6667, 0.1681], ["Ga", 0.3333, 1.0, 0.1681], ["Ga", 0.1667, 0.1667, 0.1681], ["Ga", 0.3333, 0.5, 0.1681], ["Ga", 0.5, 0.8333, 0.1681], ["Ga", 0.5, 0.3333, 0.1681], ["Ga", 0.6667, 0.6667, 0.1681], ["Ga", 0.8333, 1.0, 0.1681], ["Ga", 0.6667, 0.1667, 0.1681], ["Ga", 0.8333, 0.5, 0.1681], ["Ga", 0.0, 0.8333, 0.1681], ["Ga", 1.0, 0.3333, 0.1681], ["N", 0.0, 0.5, 0.1819], ["N", 0.1667, 0.8333, 0.1819], ["N", 0.0, 0.0, 0.1819], ["N", 0.1667, 0.3333, 0.1819], ["N", 0.3333, 0.6667, 0.1819], ["N", 0.3333, 0.1667, 0.1819], ["N", 0.5, 0.5, 0.1819], ["N", 0.6667, 0.8333, 0.1819], ["N", 0.5, 0.0, 0.1819], ["N", 0.6667, 0.3333, 0.1819], ["N", 0.8333, 0.6667, 0.1819], ["N", 0.8333, 0.1667, 0.1819], ["Ga", 0.0, 0.5, 0.2241], ["Ga", 0.1667, 0.8333, 0.2241], ["Ga", 0.0, 0.0, 0.2241], ["Ga", 0.1667, 0.3333, 0.2241], ["Ga", 0.3333, 0.6667, 0.2241], ["Ga", 0.3333, 0.1667, 0.2241], ["Ga", 0.5, 0.5, 0.2241], ["Ga", 0.6667, 0.8333, 0.2241], ["Ga", 0.5, 0.0, 0.2241], ["Ga", 0.6667, 0.3333, 0.2241], ["Ga", 0.8333, 0.6667, 0.2241], ["Ga", 0.8333, 0.1667, 0.2241], ["N", 0.1667, 0.6667, 0.2379], ["N", 0.3333, 1.0, 0.2379], ["N", 0.1667, 0.1667, 0.2379], ["N", 0.3333, 0.5, 0.2379], ["N", 0.5, 0.8333, 0.2379], ["N", 0.5, 0.3333, 0.2379], ["N", 0.6667, 0.6667, 0.2379], ["N", 0.8333, 1.0, 0.2379], ["N", 0.6667, 0.1667, 0.2379], ["N", 0.8333, 0.5, 0.2379], ["N", 0.0, 0.8333, 0.2379], ["N", 1.0, 0.3333, 0.2379], ["H", 0.3333, 1.0, 0.2599], ["H", 0.1667, 0.1667, 0.2599], ["H", 0.3333, 0.5, 0.2599], ["H", 0.5, 0.8333, 0.2599], ["H", 0.6667, 0.6667, 0.2599], ["H", 0.6667, 0.1667, 0.2599], ["H", 0.8333, 0.5, 0.2599], ["H", 0.0, 0.8333, 0.2599], ["H", 1.0, 0.3333, 0.2599], ["O", 0.8385, 0.1604, 0.6473], ["O", 0.9508, 0.665, 0.8607], ["O", 0.4909, 0.1021, 0.7003], ["Hf", 0.192, 0.6556, 0.6686], ["N", 0.9795, 0.6245, 0.9166], ["N", 0.5087, 0.672, 0.9104], ["Si", 0.4756, 0.6381, 0.6563], ["Hf", 0.7742, 0.5112, 0.9337], ["N", 0.0554, 0.4591, 0.7472], ["Si", 0.697, 0.8642, 0.6984], ["Si", 0.1483, 0.8139, 0.7146], ["N", 0.1597, 0.7998, 0.9565], ["Hf", 0.9056, 0.1012, 0.9357], ["Hf", 0.2107, 0.2145, 0.7786], ["N", 0.1421, 0.8909, 0.9006], ["O", 0.493, 0.9733, 0.7492], ["O", 0.2979, 0.911, 0.785], ["Hf", 0.9658, 0.8292, 0.9316], ["Si", 0.6882, 0.6139, 0.7308], ["Si", 0.9165, 0.7854, 0.8438], ["N", 0.3452, 0.19, 0.649], ["O", 0.7423, 0.5651, 0.7028], ["O", 0.7116, 0.4633, 0.8075], ["Hf", 0.6212, 0.62, 0.8849], ["O", 0.205, 0.4586, 0.8426], ["Hf", 0.229, 0.0573, 0.8682], ["O", 0.2722, 0.3733, 0.9174], ["N", 0.3438, 0.3879, 0.8021], ["O", 0.6157, 0.7459, 0.6717], ["Si", 0.6613, 0.1861, 0.9473], ["O", 0.6987, 0.3425, 0.6468], ["Si", 0.0744, 0.7231, 0.8876], ["O", 0.662, 0.7997, 0.9603], ["Hf", 0.7101, 0.2866, 0.8127], ["O", 0.0465, 0.2643, 0.7044], ["O", 0.6144, 0.6441, 0.7955], ["O", 0.4923, 0.8669, 0.8596], ["O", 0.0414, 0.6816, 0.6926], ["O", 0.2524, 0.3944, 0.7421], ["O", 0.0173, 0.5181, 0.6475], ["O", 0.6854, 0.2147, 0.9125], ["O", 0.8582, 0.9595, 0.6882], ["O", 0.3247, 0.1632, 0.9591], ["O", 0.9723, 0.5048, 0.9639], ["O", 0.1315, 0.7384, 0.8144], ["Si", 0.5171, 0.672, 0.9472], ["Si", 0.3747, 0.3699, 0.7264], ["Hf", 0.0146, 0.8538, 0.6645], ["N", 0.5166, 0.5084, 0.7391], ["O", 0.7842, 0.6904, 0.9138], ["N", 0.7795, 0.1427, 0.9604], ["Si", 0.2029, 0.9234, 0.8154], ["O", 0.5367, 0.1739, 0.7885], ["Hf", 0.3265, 0.1327, 0.6934], ["O", 0.1629, 0.8202, 0.6448], ["N", 0.1441, 0.952, 0.7002], ["O", 0.0984, 0.2965, 0.9593], ["O", 0.5942, 0.4432, 0.9072], ["O", 0.3275, 0.2115, 0.7388], ["O", 0.871, 0.7286, 0.8111], ["O", 0.6983, 0.7674, 0.7246], ["Hf", 0.8067, 0.201, 0.8804], ["Si", 0.1294, 0.4123, 0.722], ["O", 0.5036, 0.0532, 0.9592], ["O", 0.8041, 0.3271, 0.6942], ["Si", 0.8419, 0.956, 0.8786], ["O", 0.1063, 0.7624, 0.7462], ["N", 0.6175, 0.9613, 0.6993], ["O", 0.3882, 0.6779, 0.9624], ["O", 0.31, 0.8322, 0.7056], ["Hf", 0.4129, 0.3254, 0.9299], ["O", 0.3501, 0.6776, 0.7723], ["Si", 0.0874, 0.6243, 0.943], ["O", 0.175, 0.5486, 0.93], ["Si", 0.1329, 0.3809, 0.9275], ["N", 0.3629, 0.6836, 0.6449], ["N", 0.6581, 0.3335, 0.9592], ["O", 0.5001, 0.5139, 0.9588], ["Si", 0.7414, 0.611, 0.7933], ["N", 0.0424, 0.2389, 0.7891], ["O", 0.982, 0.9846, 0.9596], ["Hf", 0.0289, 0.2491, 0.8343], ["N", 0.9062, 0.3488, 0.8455], ["O", 0.7532, 0.0034, 0.9018], ["O", 0.4644, 0.5012, 0.8563], ["O", 0.9591, 0.9796, 0.9042], ["N", 0.1847, 0.671, 0.8755], ["Si", 0.4666, 0.0092, 0.7819], ["N", 0.3385, 0.33, 0.6922], ["Hf", 0.6692, 0.1551, 0.6721], ["Si", 0.4788, 0.9569, 0.7151], ["O", 0.2191, 0.2404, 0.8505], ["O", 0.179, 0.3156, 0.6453], ["O", 0.8426, 0.6654, 0.9631], ["O", 0.4025, 0.8949, 0.9141], ["O", 0.0629, 0.4962, 0.7991], ["O", 0.3577, 0.1545, 0.9045], ["O", 0.8255, 0.2821, 0.7821], ["Hf", 0.4369, 0.5605, 0.7762], ["N", 0.8872, 0.0881, 0.8554], ["O", 0.5285, 0.9554, 0.8076], ["O", 0.7815, 0.6242, 0.7589], ["O", 0.2091, 0.5347, 0.6974], ["N", 0.4688, 0.4935, 0.6444], ["N", 0.7873, 0.7967, 0.8624], ["Hf", 0.3839, 0.7463, 0.8913], ["N", 0.0252, 0.0138, 0.6441], ["O", 0.8578, 0.6694, 0.6465], ["N", 0.3424, 0.0013, 0.841], ["O", 0.1898, 0.0488, 0.7957], ["N", 0.9845, 0.2754, 0.9088], ["N", 0.0778, 0.9235, 0.8413], ["Hf", 0.1735, 0.6744, 0.7748], ["Si", 0.3229, 0.4047, 0.8388], ["Hf", 0.9865, 0.146, 0.6695], ["O", 0.5354, 0.0369, 0.6428], ["Hf", 0.0691, 0.5557, 0.8414], ["O", 0.629, 0.1448, 0.8485], ["Si", 0.9929, 0.3557, 0.7768], ["Hf", 0.3141, 0.9846, 0.9331], ["Si", 0.3347, 0.3356, 0.6566], ["Si", 0.4929, 0.9895, 0.8404], ["Hf", 0.8353, 0.4966, 0.6759]]}, "definitions": "The barrier for holes is the channel's valence edge less the insulator's, and that for electrons is the insulator's conduction edge less the channel's. By our own rule, the glass's valence edge passes over one filled level for every 20 anions, which in oxides usually puts it 0.2 to 0.7 eV under the highest, and with nitrogen can put it further. Its conduction edge passes over up to as many empty levels that are spread over fewer than ten atoms.", "run_times": ["r²SCAN and HSE06 on the channel's crystal (4 atoms): 11 s on 16 vCPUs (Intel Xeon).", "melt, quench and vibrations of the glass with PET-MAD, 6 runs (115 atoms): 854 to 1,051 s each on 4 vCPUs (Intel Xeon).", "r²SCAN relaxation of the glass in the DFT code, 6 runs (115 atoms): 236 to 653 s each on 16 vCPUs (AMD EPYC, Intel Xeon).", "levels of the glass in the DFT code, once with HSE06 and twice with dielectric-dependent PBE0, 6 runs (115 atoms): 371 to 862 s each on 16 vCPUs (AMD EPYC, Intel Xeon).", "melt and quench of the insulator on the channel with PET-MAD, 10 runs (291 atoms): 964 to 4,633 s each on 16 vCPUs (AMD EPYC, Intel Xeon).", "r²SCAN relaxation of the stack in the DFT code, 10 runs (381 atoms): 353 to 936 s each on 16 vCPUs (AMD EPYC, Intel Xeon)."]}